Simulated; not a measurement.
{"formula": "SrPbSn2Br8", "space_group": "P2/m", "property": "effective masses", "method": {"name": "r²SCAN+rVV10 without spin–orbit coupling or phonons, as the bare bands' conductivity masses, averaged over each edge's carriers at 300 K", "program": "The DFT code and BoltzTraP2 26.3.1", "known_error": "Without spin–orbit coupling, masses in compounds of Tl, Pb, Bi, Po or At can be far off, and in our tests on two lead chalcogenides were about four times the measured ones or more."}, "notes": ["A carrier's mass is the harmonic mean over directions.", "The distance to the next band is the least at one k-point, among the states within 0.1 eV of the edge.", "Spin–orbit coupling on its heavy atoms can change the masses markedly.", "Coordinates of k are in the reciprocal axes of the conventional cell.", "The remaining notes are on the crystal's structure and ground state.", "Without spin–orbit coupling, the gap in r²SCAN+rVV10 of a halide of Tl or Pb is typically about 10% too narrow.", "With spin–orbit coupling a gap in r²SCAN+rVV10 is usually too narrow, so it needn't be nearer the real one than the gap without."], "caution": "Some of these results are doubtful; see the notes after them.", "structure": {"cell": {"a": 6.779, "b": 8.926, "c": 7.052, "beta": 90.22}, "sites": [["Sr", "1a", 0, 0, 0], ["Pb", "1b", 0, 0.5, 0], ["Sn", "2l", 0.5, 0.251, 0.5], ["Br", "2m", 0.2507, 0, 0.6429], ["Br", "2n", 0.2492, 0.5, 0.6447], ["Br", "4o", 0.2571, 0.2515, 0.1496]], "relaxed_in": "r²SCAN+rVV10", "starting_structure": "a calculated one from the Alexandria database"}, "values": {"electron_mass_mₑ": 0.66, "electron_masses_by_direction_mₑ": {"along b": 0.31, "at 3° from c": 0.91, "at 3° from the normal to the bc plane": 3.8}, "electron_density_of_states_mass_mₑ": 1.3, "effective_density_of_conduction_states_at_300_K_per_cm3": 3.8e+19, "conduction_bottom_at": "Γ", "distance_to_the_next_conduction_band_eV": 0.31, "hole_mass_mₑ": 0.87, "hole_masses_by_direction_mₑ": {"along b": 0.71, "at 14° from c": 0.74, "at 14° from the normal to the bc plane": 1.4}, "hole_density_of_states_mass_mₑ": 0.87, "effective_density_of_valence_states_at_300_K_per_cm3": 2.1e+19, "valence_top_at": "zone-boundary point k = (0, 0.5, 0)", "distance_to_the_next_valence_band_eV": 0.3}, "ground_state": {"method": "r²SCAN+rVV10", "program": "dft", "energy_above_hull_meV_per_atom": 57, "magnetic_order": "none"}, "notes_on_the_results": {"notes": ["With spin–orbit coupling the conduction bottom is at the zone-boundary point k = (0.5, 0.5, 0), so the electrons' masses may differ from these."]}, "run_times": {"this_property": ["r²SCAN+rVV10 single point with band energies, 6 runs (12 atoms, 24 k-points): from 8 s (bands at 40 k-points) to 16 s (bands at 320 k-points) on 16 vCPUs, summing to 75 s.", "r²SCAN+rVV10 single point with band energies (12 atoms, 24 k-points, bands at 1 k-point): 9 s on 4 vCPUs (Intel Xeon).", "BoltzTraP2, band interpolation and Boltzmann transport (12 atoms, 4 bands, 774 irreducible k-points): 17 s on 4 vCPUs (AMD EPYC).", "Together these used 22 vCPU-minutes."]}}